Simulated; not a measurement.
{"formula": "TmZn", "space_group": "Pm-3m", "property": "the elastic constants, and the bulk, shear and Young's moduli", "method": {"name": "small strains, starting from the crystal as relaxed in r²SCAN+D4", "program": "our DFT code", "run_in": "r²SCAN+D4", "as_run": ["Our DFT code strained the relaxed crystal, in r²SCAN+D4."], "in_general": "The cell is strained slightly along each independent direction, its atoms are relaxed, and the elastic constants are read from the stresses, in the ground state's own method and magnetic order. The moduli are Hill's means for a dense polycrystal at 0 K. They say how a perfect crystal gives at first, and nothing of when it yields or breaks. Our DFT code, VASP or ABINIT gives the forces and stresses, and our own scripts fit the constants to them. Outside our DFT code they also relax the atoms, and they correct VASP's stress for its cutoff.", "caveats": ["Our PAW files hold the 4f electrons of Tm in the core, as those of a trivalent ion, so its 4f moments and levels are left out unless a method treats that shell by name."]}, "notes": ["Our DFT code strained the relaxed crystal, in r²SCAN+D4."], "values": {"bulk_modulus_in_GPa": 74, "shear_modulus_in_GPa": 42, "Young's_modulus_in_GPa": 106}, "structure": {"cell": {"a": 3.479}, "sites": [["Tm", "1a", 0, 0, 0], ["Zn", "1b", 0.5, 0.5, 0.5]], "relaxed_in": "r²SCAN+D4", "starting_structure": "a measured one from the Crystallography Open Database"}, "notes_on_the_results": {"notes": ["Elastic constants in GPa (atoms relaxed under strains of about 2%): C₁₁ = 109, C₁₂ = 56.3, C₄₄ = 57.7.", "A polycrystal, by Hill's mean: bulk modulus 74.0 GPa, shear modulus 42.2 GPa, Young's modulus 106 GPa, Poisson's ratio 0.26.", "A scan of these strained cells with the program dftd4 found no sharp step in D4."]}, "run_times": {"this_calculation": ["Our DFT code, r²SCAN+D4 relaxation in a fixed cell for the elastic constants, 2 runs (2 atoms, 23×23×23 k-mesh, 1 step): 10 s each on 16 vCPUs (AMD EPYC).", "Our DFT code, r²SCAN+D4 relaxation in a fixed cell for the elastic constants (2 atoms, 23×23×23 k-mesh, 1 step): 14 s on 4 vCPUs (Intel Xeon).", "dftd4, D4 dispersion coefficients under strain (2 atoms): 1 s on 4 vCPUs (Intel Xeon).", "Together these used 6.3 vCPU-minutes."]}}